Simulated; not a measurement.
{"material": "W on H-terminated diamond(110)", "family": "contacts to diamond", "design": {"semiconductor": "diamond", "face": "(110)", "contact": "W", "termination": "H"}, "name": "W on H-terminated diamond(110)", "semiconductor": "diamond", "semiconductor_face": "(110)", "contact": "W", "contact_structure": "bcc", "contact_space_group": "Im-3m", "spin": "none, so any magnetic order is left out", "terminating_element": "H", "segregated_element": null, "method": "Periodic cells of alternating semiconductor and contact, each with two interfaces and its own orientation of the contact, which takes the strain. The learned potential PET-MAD chose each cell's endings and arrangement. Our DFT code then relaxed all but the semiconductor's middle in r²SCAN (PAW, 480 eV). A barrier joins r²SCAN's Fermi level to the bulk's HSE06 band edges through the electrostatic potential in that middle, with spin–orbit coupling in the valence edge. It and the interface energy are means of the cell's two interfaces. The interface energy is against the bulk semiconductor and the strained contact, whose strain energy is the learned potential's, at the chemical potentials given, which are in the middle of any range that is left free, and against the pure element for any added atoms. That with no reservoir has each cell at the potentials that favour it least, of those that the two crystals allow. A relaxation has settled once its forces are under 0.12 eV/Å and the next step promises under 0.03 eV, or once they are under 0.35 eV/Å and two steps have gained under 0.03 eV.", "check_against_measurements": {"summary": "This method failed its comparison with measurements on such contacts. Against published hole barriers of 38 contacts on bare or terminated diamond, it was 0.62 eV off (root mean square), and 0.31 eV too high on average. The difference between two contacts or terminations was 0.66 eV off, which ties with the 0.67 eV of predicting none. Compounds and interface energies are unchecked. That comparison came before terminated faces were made to keep their order, and a rerun of most of those cases was no better. The calculated gap is 5.30 eV, against a measured 5.47 (as quoted by Baumann and Nemanich, Journal of Applied Physics 83, 2072, 1998). So these values are this method's, and aren't known to be a real contact's.", "properties": {}}, "notes": ["with one cell, the barrier is that of the arrangement found, and another search could give a different one", "every interface is clean and at 0 K; the search lets the outer 3 to 4 Å of each crystal mix, which for a reactive metal can take up most or all of the contact, as that may be only 11 Å thick", "the search is short and can miss the lowest arrangement, and the barriers have no image lowering or band bending", "the k-mesh is shifted to leave out the zone's centre, so states at a band's very edge aren't sampled; a negative barrier means that the Fermi level lies in the band, and its size is rough", "VASP supplied the band edges' small steps from the k-mesh to the true extrema, and the spin–orbit shift", "each face has one terminating atom for each of its outer atoms, and the search favoured arrangements that keep that layer on it under the contact"], "caution": "Some of these results are doubtful; see the notes after them.", "electron_barrier_eV": 4.89, "hole_barrier_eV": 0.4, "hse06_band_gap_eV": 5.3, "interface_energy_J_per_m2": 2.59, "interface_energy_with_no_reservoir_J_per_m2": 2.59, "values_are": "means over the cells", "cells_without_a_result": 0, "barrier_standard_error_eV": 0.14, "barrier_standard_error_is": "from the 0.14 eV by which such a contact's cells usually scatter", "chemical_potentials_against_the_elements_eV": {"C": 0.0, "W": 0.0}, "cells": [{"contact_face": "(110)", "contact_strains_percent": [-2.7, -2.7], "area_angstrom2": 26.9, "formula": "C90H12W24", "electron_barrier_eV": 4.89, "hole_barrier_eV": 0.4, "interface_energy_J_per_m2": 2.59, "rough_electron_barriers_at_the_semiconductors_upper_and_lower_faces_from_the_field_in_its_middle_eV": [4.83, 4.96], "k_mesh": [6, 4, 1], "largest_force_eV_per_angstrom": 0.237, "relaxation_settled": true, "thickest_mixed_layer_angstrom": 0.0, "contact_atoms": 24, "contact_atoms_over_3.6_angstrom_from_the_semiconductors": 24, "structure_from_the_learned_potential": {"lattice_angstrom": [[2.518, 3.561, 0.0], [-5.035, 3.561, 0.0], [-0.075, 0.654, 36.953]], "species": ["W", "W", "W", "W", "W", "W", "W", "W", "H", "H", "H", "H", "H", "H", "C", "C", "C", "C", "C", "C", "C", "C", "C", "C", "C", "C", "C", "C", "C", "C", "C", "C", "C", "C", "C", "C", "C", "C", "C", "C", "C", "C", "C", "C", "C", "C", "C", "C", "C", "C", "C", "C", "C", "C", "C", "C", "C", "C", "C", "C", "C", "C", "C", "C", "C", "C", "C", "C", "C", "C", "C", "C", "C", "C", "C", "C", "C", "C", "C", "C", "C", "C", "C", "C", "C", "C", "C", "C", "C", "C", "C", "C", "C", "C", "C", "C", "C", "C", "C", "C", "C", "C", "C", "C", "H", "H", "H", "H", "H", "H", "W", "W", "W", "W", "W", "W", "W", "W", "W", "W", "W", "W", "W", "W", "W", "W"], "cartesian_positions_angstrom": [[-0.45, 5.44, -14.361], [-0.45, 2.77, -14.361], [-2.968, 4.55, -14.361], [2.068, 3.66, -14.36], [0.813, 4.541, -12.145], [0.815, 1.871, -12.148], [-1.705, 6.322, -12.147], [-1.705, 3.652, -12.146], [-1.258, 5.019, -9.072], [-2.517, 2.996, -9.077], [-2.518, 6.54, -9.069], [0.007, 2.985, -9.072], [-3.775, 5.012, -9.072], [-1.248, 1.466, -9.07], [-3.773, 4.424, -8.148], [0.004, 0.014, -8.149], [-2.514, 3.578, -8.149], [-1.256, 4.428, -8.15], [0.008, 3.578, -8.152], [1.267, 4.431, -8.149], [-1.26, 1.782, -6.921], [-1.255, 5.338, -6.921], [-3.773, 5.341, -6.924], [-2.519, 2.667, -6.922], [-2.511, 6.225, -6.919], [0.001, 2.665, -6.922], [-1.259, 0.889, -5.663], [-2.516, 3.557, -5.662], [-1.261, 4.45, -5.661], [-0.001, 3.56, -5.662], [-5.035, 3.562, -5.662], [-3.774, 4.449, -5.664], [-0.002, 2.668, -4.405], [-2.518, 2.672, -4.401], [-2.513, 6.23, -4.406], [-1.255, 5.338, -4.404], [1.261, 1.781, -4.407], [-1.262, 1.778, -4.406], [-2.518, 3.561, -3.147], [-1.259, 4.451, -3.147], [-2.518, 7.121, -3.147], [-3.777, 4.451, -3.147], [0.0, 3.561, -3.147], [-1.259, 0.89, -3.147], [-1.259, 5.341, -1.888], [-2.518, 2.67, -1.888], [-3.777, 5.341, -1.888], [-2.518, 6.231, -1.888], [-1.259, 1.78, -1.888], [0.0, 2.67, -1.888], [-2.518, 3.561, -0.629], [-1.259, 4.451, -0.629], [-2.518, 7.121, -0.629], [-3.777, 4.451, -0.629], [0.0, 3.561, -0.629], [1.259, 4.451, -0.629], [-1.259, 5.341, 0.629], [-2.518, 2.67, 0.629], [-3.777, 5.341, 0.629], [-2.518, 6.231, 0.629], [-1.259, 1.78, 0.629], [0.0, 2.67, 0.629], [-2.518, 3.561, 1.888], [-1.259, 4.451, 1.888], [-2.518, 7.121, 1.888], [-3.777, 4.451, 1.888], [0.0, 3.561, 1.888], [1.259, 4.451, 1.888], [-1.259, 5.341, 3.147], [-2.518, 2.67, 3.147], [-3.777, 5.341, 3.147], [-2.518, 6.231, 3.147], [-1.259, 1.78, 3.147], [0.0, 2.67, 3.147], [-2.519, 3.559, 4.401], [1.258, 4.451, 4.403], [0.001, 0.004, 4.405], [-0.0, 3.56, 4.404], [-1.259, 4.449, 4.405], [-3.774, 4.454, 4.405], [-1.258, 1.78, 5.662], [-2.515, 6.233, 5.659], [0.002, 2.671, 5.662], [-2.52, 2.671, 5.66], [-1.26, 5.339, 5.661], [-3.774, 5.339, 5.667], [-1.252, 0.891, 6.92], [-5.033, 3.554, 6.924], [0.006, 3.56, 6.923], [-2.514, 3.557, 6.922], [-1.256, 4.451, 6.921], [-3.774, 4.448, 6.923], [-2.517, 2.666, 8.181], [-1.258, 1.783, 8.181], [0.004, 2.665, 8.183], [-2.514, 6.225, 8.186], [-3.773, 5.34, 8.184], [-1.255, 5.341, 8.183], [1.266, 4.43, 9.409], [-1.257, 4.429, 9.411], [-3.774, 4.43, 9.413], [-2.516, 3.575, 9.412], [0.005, 3.579, 9.411], [0.005, 0.016, 9.413], [-1.255, 5.018, 10.334], [-3.772, 5.02, 10.335], [-1.246, 1.463, 10.328], [-2.511, 2.984, 10.334], [-2.515, 6.545, 10.334], [0.007, 2.989, 10.332], [-0.511, 0.752, 13.513], [-0.513, 3.42, 13.514], [-3.03, 5.204, 13.515], [-3.031, 2.53, 13.515], [0.741, 2.535, 15.729], [-1.777, 1.644, 15.73], [-4.294, 3.425, 15.73], [-1.777, 4.315, 15.73], [-0.522, 3.425, 18.014], [-3.039, 2.535, 18.013], [-3.039, 5.206, 18.014], [-0.522, 0.755, 18.014], [-1.782, 4.315, 20.307], [-4.3, 3.425, 20.308], [0.735, 2.535, 20.308], [-1.782, 1.645, 20.307]]}, "structure_relaxed_in_r2scan": {"lattice_angstrom": [[2.518, 3.561, 0.0], [-5.035, 3.561, 0.0], [-0.078, 0.661, 37.072]], "species": ["W", "W", "W", "W", "W", "W", "W", "W", "H", "H", "H", "H", "H", "H", "C", "C", "C", "C", "C", "C", "C", "C", "C", "C", "C", "C", "C", "C", "C", "C", "C", "C", "C", "C", "C", "C", "C", "C", "C", "C", "C", "C", "C", "C", "C", "C", "C", "C", "C", "C", "C", "C", "C", "C", "C", "C", "C", "C", "C", "C", "C", "C", "C", "C", "C", "C", "C", "C", "C", "C", "C", "C", "C", "C", "C", "C", "C", "C", "C", "C", "C", "C", "C", "C", "C", "C", "C", "C", "C", "C", "C", "C", "C", "C", "C", "C", "C", "C", "C", "C", "C", "C", "C", "C", "H", "H", "H", "H", "H", "H", "W", "W", "W", "W", "W", "W", "W", "W", "W", "W", "W", "W", "W", "W", "W", "W"], "cartesian_positions_angstrom": [[-0.443, 5.434, -14.453], [-0.443, 2.763, -14.453], [-2.96, 4.544, -14.454], [2.075, 3.654, -14.454], [0.821, 4.54, -12.221], [0.822, 1.869, -12.222], [-1.697, 6.32, -12.222], [-1.697, 3.649, -12.221], [-1.25, 5.024, -9.08], [-2.509, 2.984, -9.078], [-2.515, 6.552, -9.079], [0.015, 2.995, -9.076], [-3.761, 5.026, -9.075], [-1.249, 1.461, -9.081], [-3.765, 4.43, -8.157], [0.008, 0.02, -8.157], [-2.506, 3.577, -8.158], [-1.248, 4.434, -8.159], [0.013, 3.58, -8.155], [1.269, 4.432, -8.159], [-1.249, 1.784, -6.93], [-1.251, 5.346, -6.929], [-3.766, 5.344, -6.929], [-2.508, 2.664, -6.928], [-2.509, 6.23, -6.927], [0.01, 2.665, -6.929], [-1.253, 0.893, -5.666], [-2.512, 3.559, -5.666], [-1.253, 4.454, -5.666], [0.005, 3.557, -5.666], [-5.028, 3.562, -5.665], [-3.769, 4.454, -5.663], [0.005, 2.671, -4.405], [-2.51, 2.672, -4.406], [-2.512, 6.232, -4.407], [-1.251, 5.344, -4.405], [1.264, 1.783, -4.405], [-1.254, 1.782, -4.404], [-2.518, 3.561, -3.147], [-1.259, 4.451, -3.147], [-2.518, 7.121, -3.147], [-3.777, 4.451, -3.147], [0.0, 3.561, -3.147], [-1.259, 0.89, -3.147], [-1.259, 5.341, -1.888], [-2.518, 2.67, -1.888], [-3.777, 5.341, -1.888], [-2.518, 6.231, -1.888], [-1.259, 1.78, -1.888], [0.0, 2.67, -1.888], [-2.518, 3.561, -0.629], [-1.259, 4.451, -0.629], [-2.518, 7.121, -0.629], [-3.777, 4.451, -0.629], [0.0, 3.561, -0.629], [1.259, 4.451, -0.629], [-1.259, 5.341, 0.629], [-2.518, 2.67, 0.629], [-3.777, 5.341, 0.629], [-2.518, 6.231, 0.629], [-1.259, 1.78, 0.629], [0.0, 2.67, 0.629], [-2.518, 3.561, 1.888], [-1.259, 4.451, 1.888], [-2.518, 7.121, 1.888], [-3.777, 4.451, 1.888], [0.0, 3.561, 1.888], [1.259, 4.451, 1.888], [-1.259, 5.341, 3.147], [-2.518, 2.67, 3.147], [-3.777, 5.341, 3.147], [-2.518, 6.231, 3.147], [-1.259, 1.78, 3.147], [0.0, 2.67, 3.147], [-2.522, 3.562, 4.403], [1.255, 4.453, 4.407], [-0.005, 0.001, 4.405], [-0.002, 3.56, 4.407], [-1.262, 4.45, 4.407], [-3.782, 4.45, 4.405], [-1.264, 1.785, 5.665], [-2.518, 6.235, 5.663], [-0.003, 2.67, 5.666], [-2.527, 2.67, 5.662], [-1.267, 5.339, 5.665], [-3.777, 5.345, 5.661], [-1.263, 0.893, 6.922], [-5.042, 3.562, 6.922], [-0.002, 3.563, 6.922], [-2.524, 3.562, 6.92], [-1.263, 4.451, 6.925], [-3.782, 4.454, 6.92], [-2.526, 2.671, 8.183], [-1.268, 1.786, 8.183], [-0.007, 2.67, 8.185], [-2.524, 6.234, 8.187], [-3.783, 5.345, 8.185], [-1.267, 5.346, 8.186], [1.256, 4.436, 9.416], [-1.266, 4.433, 9.416], [-3.783, 4.432, 9.416], [-2.524, 3.58, 9.417], [-0.004, 3.585, 9.414], [-0.006, 0.023, 9.418], [-1.271, 5.017, 10.339], [-3.783, 5.019, 10.339], [-1.259, 1.465, 10.336], [-2.517, 2.991, 10.339], [-2.522, 6.559, 10.34], [-0.004, 3.002, 10.339], [-0.517, 0.752, 13.5], [-0.518, 3.421, 13.501], [-3.035, 5.203, 13.501], [-3.036, 2.532, 13.5], [0.738, 2.534, 15.733], [-1.78, 1.644, 15.733], [-4.297, 3.424, 15.733], [-1.78, 4.314, 15.733], [-0.52, 3.424, 18.034], [-3.038, 2.534, 18.034], [-3.038, 5.204, 18.034], [-0.52, 0.754, 18.034], [-1.779, 4.314, 20.317], [-4.297, 3.424, 20.317], [0.739, 2.534, 20.317], [-1.779, 1.644, 20.317]]}}], "notes_on_the_results": {"notes": ["at hole barriers under 0.59 eV the Fermi level is inside r²SCAN's own valence band, whose holes may hold the barrier up"]}, "run_times": ["structure search with the learned potential PET-MAD, 2 runs (126 to 166 atoms): 637 to 951 s each on 16 vCPUs (AMD EPYC).", "r²SCAN relaxation in our DFT code (126 atoms): 150 s on 16 vCPUs (AMD EPYC).", "r²SCAN single point in our DFT code (126 atoms): 356 s on 16 vCPUs (AMD EPYC)."]}